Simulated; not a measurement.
{"formula": "CaMg30NbO32", "space_group": "P4/mmm", "property": "Bader charges", "method": {"name": "r²SCAN, with Bader's analysis of the density", "program": "our DFT code", "known_error": "In our tests on over 100 crystals, our DFT code's and VASP's mean charges of an element differed by 0.01 e in the median, and by about 0.3 e at most, in perchlorates, where our DFT code's match a calculation with all the electrons."}, "notes": ["Sites are numbered by element in the order of the structure's list, and are given only where an element's atoms differ by 0.05 e or more.", "A Bader charge is not an oxidation state: in a salt it's usually smaller, and in an alloy it also counts how the atoms share the space.", "Our own script averages the atoms' charges, and gives any maximum of the density on a bond between two like atoms of a non-metal or metalloid to those atoms.", "The remaining notes are on the crystal's structure and ground state.", "r²SCAN can choose the wrong magnetic order, or give one to a crystal that really has none."], "caution": "The crystal's structure or ground state is in some doubt; see the notes after the results.", "structure": {"cell": {"a": 8.481, "c": 8.527}, "sites": [["Ca", "1a", 0, 0, 0], ["Mg", "1c", 0.5, 0.5, 0], ["Mg", "1d", 0.5, 0.5, 0.5], ["Mg", "2e", 0, 0.5, 0.5], ["Mg", "2f", 0, 0.5, 0], ["Mg", "4j", 0.2531, 0.2531, 0], ["Mg", "4k", 0.2521, 0.2521, 0.5], ["Mg", "8s", 0.2548, 0, 0.2506], ["Mg", "8t", 0.2505, 0.5, 0.2502], ["Nb", "1b", 0, 0, 0.5], ["O", "2g", 0, 0, 0.2494], ["O", "2h", 0.5, 0.5, 0.2502], ["O", "4i", 0, 0.5, 0.2507], ["O", "4l", 0.2638, 0, 0], ["O", "4m", 0.2632, 0, 0.5], ["O", "4n", 0.2526, 0.5, 0], ["O", "4o", 0.252, 0.5, 0.5], ["O", "8r", 0.2498, 0.2498, 0.2502]], "relaxed_in": "r²SCAN", "starting_structure": "a calculated one from the Materials Project"}, "values": {"mean_charges_e": {"Ca": 1.46, "Mg": 1.74, "Nb": 1.41, "O": -1.72}, "charges_of_unlike_sites_e": {"O1": -1.63, "O2": -1.74, "O3": -1.74, "O4": -1.7, "O5": -1.69, "O6": -1.74, "O7": -1.74, "O8": -1.74}, "mean_basin_volumes_Å3": {"Ca": 9.6, "Mg": 4.5, "Nb": 13.5, "O": 14.2}}, "ground_state": {"method": "r²SCAN", "program": "our DFT code", "energy_above_hull_meV_per_atom": 69, "magnetic_order": "antiferromagnetic"}, "notes_on_the_results": {"notes": ["The remaining notes are on the crystal's structure and ground state.", "The spins lie 8.5 Å or more apart and hardly couple, so they would be paramagnetic at all but the lowest temperatures.", "Without a U, the gap in r²SCAN of a compound with moments on an open d shell can be several times too narrow."]}, "run_times": {"this_property": ["Our DFT code, r²SCAN single point with Bader charges (128 atoms, 75 k-points, spin-polarised): 7.2 min on 16 vCPUs (Intel Xeon)."]}}